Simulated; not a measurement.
{"material": "amorphous SiO₂/largely crystalline HfO₂ with an oxide layer of 75% Mo and 25% Ge", "family": "dipole layers between amorphous silica and largely crystalline hafnia", "design": {"dopant": "Ge", "codopant": "Mo", "share": 75}, "added_cations_1e14_per_cm2": {"Ge": 1.81, "Mo": 5.44}, "method": "Learned potentials made this structure. NEP89 quenched the two films, and PET-MAD relaxed them, and then, with every mass set to 25 u, melted the middle of the stack at 5000 K, held it at 3200 K for 4.5 ps, cooled it to 1400 K in 9 ps and then to 100 K, and relaxed it. r²SCAN at 500 eV (PAW, Γ point, dipole correction) then relaxed it for up to 12 steps, towards 0.12 eV/Å. Atoms tagged 0 stayed where the potentials put them, and those tagged 2 moved as one body. The undoped stacks' and crystalline oxides' values were calculated beforehand in the DFT code, with the same PAW files. A threshold shift is the vacuum step of a blank, which is the same stack with a layer of HfO₂, less this stack's.", "check_against_measurements": "This method missed its check: for six elements, differences between mean shifts were 0.32 V off, where 0.25 was allowed and predicting no change gives 0.44. That supports a large change's direction, and not its size. The other quantities are unchecked. No measured shift was compared for Ge. No measured shift was compared for Mo.", "limits": "There is no silicon channel, gate metal or fixed charge, and the layer was put at the interface by hand. The potentials have no explicit long-range electrostatics. PET-MAD's energies favour large dipoles more than r²SCAN's do, so it probably exaggerates differences between layers. The slab's free faces can set its gap. The melt's height is fixed by an assumed volume for each oxide, which the added thickness mostly repeats.", "note": "This is one small glass. Its step scatters from glass to glass by 0.6 to 1.2 V, depending on the layer, so only the mean of many is a prediction. A state's shares are as the DFT code divides it among the atoms, and another division would give other shares.", "zero_of_the_shifts": "The blank only adds HfO₂ to HfO₂, which should shift nothing, yet its vacuum step lies 0.26 ± 0.05 V from that of the stack with no layer, for an unknown cause. So the zero of these shifts is unsure by about that much, and those from the blank were mostly more negative than the measured ones. This layer's mean shift is negative from the blank and positive from the stack with no layer, so the calculation doesn't show which way it moves a threshold.", "threshold_shift_of_all_cells_V": {"mean": -0.179, "standard_error": 0.084, "cells": 123, "mean_from_the_stack_with_no_layer": 0.086}, "r2SCAN": {"vacuum_step_hafnia_less_silica_eV": -1.741, "slab_gap_eV": 2.194, "highest_filled_state_shares": {"O": 0.93, "Si": 0.0, "Hf": 0.05, "Mo": 0.02, "Ge": 0.0}, "lowest_empty_state_shares": {"O": 0.36, "Si": 0.0, "Hf": 0.04, "Mo": 0.6, "Ge": 0.0}, "threshold_shift_V": -0.165, "largest_force_left_eV_per_angstrom": 0.096, "dopants": {"Ge": {"effective_coordination_number": 3.96, "oxygen_bond_angstrom": 1.768, "share_of_its_oxygens_on_Si": 0.14, "share_of_its_oxygens_on_Hf": 0.43}, "Mo": {"effective_coordination_number": 4.11, "oxygen_bond_angstrom": 1.802, "share_of_its_oxygens_on_Si": 0.15, "share_of_its_oxygens_on_Hf": 0.46}}, "Si_O_Si_bridges": 45, "oxygens_on_one_Si": 6, "O_O_bonds": 0}, "structure_from_the_learned_potentials": {"cell_angstrom": [10.5, 10.5, 30.0], "elements": "O O O O O Si O Si O O O O Si O Si O Si O Si O O O O Si O Si Si Si O Si O O O Si O Si Si O Si Si O O Si O O Si O Si O O O O O O O Si Si O O O O Si O O O O O O Si O O Si O Hf O O O O Hf Hf O O Hf O O Hf O O Hf O Hf O O O O O Hf O Hf O O O O O O O Hf O O O Hf Hf Hf O O Hf O Hf Hf O O O Hf Hf Hf O O O O O O Hf Hf Hf O O Hf O O O O O O Hf O O O O O O O O Mo Ge O Mo Mo Mo Mo O O O Ge O O O O Mo O O O O O O", "tags": "000101110101011001100000000101101110000000101101110011000101111110111101122221211211221121212222121122221221211221121212221111222112111211111212111111111111111111111111111111", "positions_angstrom": [[1.98, 3.914, 7.793], [7.871, 2.614, 7.911], [5.545, 5.747, 6.415], [5.491, 8.289, 10.384], [4.013, 0.08, 5.835], [0.984, 0.606, 11.772], [3.317, 5.595, 9.926], [1.895, 5.838, 10.716], [9.98, 6.447, 5.033], [8.145, 3.672, 10.284], [4.756, 4.007, 8.182], [2.052, 0.603, 12.988], [0.583, 4.335, 8.522], [7.245, 9.848, 9.2], [4.288, 8.573, 11.454], [0.914, 9.46, 8.772], [7.845, 2.907, 6.296], [6.85, 5.826, 15.188], [1.394, 8.812, 10.203], [8.814, 4.104, 5.774], [8.344, 1.584, 5.46], [6.611, 7.559, 8.092], [1.002, 4.284, 5.379], [5.262, 9.753, 6.451], [1.362, 9.98, 6.258], [8.335, 0.04, 5.983], [10.143, 5.045, 5.873], [7.837, 0.02, 10.537], [5.351, 8.254, 5.827], [5.465, 3.385, 13.388], [10.216, 1.501, 12.343], [2.798, 0.661, 8.086], [6.88, 7.97, 13.384], [5.127, 0.801, 11.705], [5.227, 6.316, 17.452], [9.176, 7.733, 5.671], [5.084, 4.227, 6.613], [10.095, 8.07, 6.968], [2.203, 3.553, 6.205], [0.196, 9.522, 7.324], [6.27, 3.27, 6.045], [4.989, 9.603, 8.038], [3.042, 1.389, 9.57], [9.394, 0.018, 7.238], [8.868, 1.147, 9.99], [4.22, 4.262, 9.658], [2.123, 1.965, 5.9], [3.526, 6.024, 13.245], [6.726, 0.791, 11.424], [5.564, 4.401, 10.536], [6.756, 10.362, 6.322], [8.835, 9.25, 5.054], [4.162, 7.264, 12.379], [6.711, 5.198, 19.285], [10.26, 2.956, 8.695], [2.582, 0.539, 6.487], [6.294, 7.138, 6.544], [2.985, 8.933, 10.533], [7.734, 7.048, 5.864], [3.301, 6.555, 14.764], [7.55, 6.033, 11.304], [7.053, 4.486, 11.174], [4.794, 2.11, 12.59], [2.192, 5.662, 12.312], [4.39, 0.786, 10.247], [10.331, 5.324, 7.476], [3.283, 2.971, 9.883], [0.838, 4.808, 10.04], [8.779, 2.589, 9.25], [5.844, 2.873, 14.882], [3.7, 4.014, 5.796], [6.049, 8.805, 8.965], [4.002, 7.736, 19.196], [1.782, 7.319, 23.439], [5.28, 0.636, 24.967], [0.032, 0.95, 23.141], [5.278, 3.444, 24.905], [1.744, 4.807, 20.949], [8.783, 2.069, 23.434], [5.32, 1.1, 19.651], [7.002, 10.436, 19.31], [1.78, 0.637, 24.962], [3.498, 3.733, 20.881], [1.862, 7.592, 21.151], [5.283, 8.697, 24.913], [5.283, 7.32, 23.444], [4.146, 9.157, 16.599], [3.538, 2.432, 19.363], [3.533, 9.985, 24.538], [1.748, 10.123, 20.872], [0.033, 9.987, 24.537], [6.991, 2.435, 19.405], [3.531, 0.951, 23.147], [8.782, 5.884, 24.964], [5.277, 5.883, 24.967], [7.036, 8.728, 22.962], [1.866, 1.145, 19.5], [0.031, 6.203, 23.145], [8.676, 1.205, 19.428], [5.177, 7.475, 21.31], [1.78, 5.883, 24.96], [3.531, 6.204, 23.144], [1.778, 3.444, 24.9], [7.031, 6.204, 23.152], [8.364, 6.248, 17.513], [3.525, 3.473, 22.95], [0.029, 4.733, 24.529], [8.14, 1.376, 17.299], [0.031, 8.724, 22.959], [5.313, 10.077, 21.137], [10.486, 3.689, 20.793], [3.528, 4.733, 24.531], [5.28, 2.069, 23.438], [8.75, 2.35, 21.243], [3.704, 5.329, 19.502], [7.033, 9.986, 24.543], [5.264, 2.364, 21.312], [1.78, 2.068, 23.431], [7.12, 9.077, 20.827], [1.785, 8.695, 24.908], [8.78, 3.445, 24.903], [0.026, 3.474, 22.946], [1.574, 6.24, 19.461], [3.473, 7.266, 16.619], [0.06, 8.95, 20.801], [8.93, 10.175, 20.841], [7.03, 3.478, 22.952], [7.032, 0.954, 23.153], [8.783, 8.696, 24.916], [8.692, 4.892, 20.977], [10.458, 7.604, 19.312], [7.03, 4.734, 24.536], [6.995, 3.767, 20.876], [3.568, 8.997, 20.776], [8.799, 7.642, 21.279], [8.786, 0.638, 24.964], [8.755, 6.368, 19.543], [1.797, 2.336, 21.287], [6.908, 7.593, 19.497], [4.438, 4.659, 13.326], [1.064, 2.729, 14.522], [3.54, 8.727, 22.957], [10.424, 5.092, 19.25], [8.783, 7.323, 23.444], [0.545, 0.242, 15.37], [0.093, 10.311, 18.789], [6.802, 0.371, 15.184], [2.134, 0.751, 17.457], [1.591, 8.515, 16.778], [1.685, 1.163, 10.435], [1.15, 7.228, 10.32], [6.86, 3.794, 12.634], [5.236, 6.343, 19.769], [3.759, 0.314, 16.847], [5.27, 1.22, 17.354], [8.063, 7.61, 12.248], [6.864, 5.509, 16.836], [6.801, 1.732, 16.148], [9.891, 2.748, 13.715], [8.591, 2.393, 14.809], [9.464, 7.25, 13.103], [6.969, 3.766, 16.985], [1.89, 1.136, 14.636], [8.426, 9.256, 11.368], [0.585, 9.59, 11.383], [4.68, 9.874, 12.351], [9.399, 9.039, 16.703], [0.391, 9.754, 16.966], [2.205, 6.196, 17.621], [9.684, 4.282, 13.09], [5.29, 4.961, 21.22], [0.041, 2.262, 19.345], [3.668, 10.41, 19.272], [3.489, 1.082, 15.249]]}, "structure_after_r2SCAN": {"cell_angstrom": [10.5, 10.5, 30.0], "elements": "O O O O O Si O Si O O O O Si O Si O Si O Si O O O O Si O Si Si Si O Si O O O Si O Si Si O Si Si O O Si O O Si O Si O O O O O O O Si Si O O O O Si O O O O O O Si O O Si O Hf O O O O Hf Hf O O Hf O O Hf O O Hf O Hf O O O O O Hf O Hf O O O O O O O Hf O O O Hf Hf Hf O O Hf O Hf Hf O O O Hf Hf Hf O O O O O O Hf Hf Hf O O Hf O O O O O O Hf O O O O O O O O Mo Ge O Mo Mo Mo Mo O O O Ge O O O O Mo O O O O O O", "tags": "000101110101011001100000000101101110000000101101110011000101111110111101122221211211221121212222121122221221211221121212221111222112111211111212111111111111111111111111111111", "positions_angstrom": [[1.98, 3.914, 7.793], [7.871, 2.614, 7.911], [5.545, 5.747, 6.415], [5.514, 8.315, 10.373], [4.013, 0.08, 5.835], [0.981, 0.653, 11.68], [3.296, 5.615, 9.888], [1.879, 5.846, 10.684], [9.98, 6.447, 5.033], [8.163, 3.733, 10.241], [4.756, 4.007, 8.182], [2.096, 0.711, 12.84], [0.583, 4.335, 8.522], [7.264, 9.856, 9.168], [4.288, 8.572, 11.415], [0.914, 9.46, 8.772], [7.845, 2.907, 6.296], [6.824, 5.713, 14.911], [1.393, 8.816, 10.193], [8.814, 4.104, 5.774], [8.344, 1.584, 5.46], [6.611, 7.559, 8.092], [1.002, 4.284, 5.379], [5.262, 9.753, 6.451], [1.362, 9.98, 6.258], [8.335, 0.04, 5.983], [10.143, 5.045, 5.873], [7.835, 0.023, 10.514], [5.351, 8.254, 5.827], [5.458, 3.38, 13.266], [10.226, 1.558, 12.265], [2.798, 0.661, 8.086], [6.824, 8.024, 13.358], [5.103, 0.777, 11.665], [5.28, 6.231, 17.224], [9.176, 7.733, 5.671], [5.084, 4.227, 6.613], [10.095, 8.07, 6.968], [2.203, 3.553, 6.205], [0.196, 9.522, 7.324], [6.27, 3.27, 6.045], [4.989, 9.603, 8.038], [3.04, 1.417, 9.544], [9.394, 0.018, 7.238], [8.852, 1.174, 9.999], [4.225, 4.292, 9.65], [2.123, 1.965, 5.9], [3.535, 5.999, 13.142], [6.701, 0.76, 11.396], [5.579, 4.502, 10.499], [6.756, 10.362, 6.322], [8.835, 9.25, 5.054], [4.166, 7.232, 12.282], [6.745, 5.114, 18.935], [10.26, 2.956, 8.695], [2.582, 0.539, 6.487], [6.294, 7.138, 6.544], [2.983, 8.925, 10.502], [7.734, 7.048, 5.864], [3.344, 6.525, 14.649], [7.583, 6.073, 11.325], [7.071, 4.54, 11.132], [4.774, 2.116, 12.492], [2.171, 5.644, 12.272], [4.36, 0.762, 10.218], [10.331, 5.324, 7.476], [3.313, 2.987, 9.907], [0.822, 4.808, 10.037], [8.778, 2.608, 9.242], [5.815, 2.869, 14.763], [3.7, 4.014, 5.796], [6.063, 8.817, 8.949], [3.942, 7.644, 18.833], [1.795, 7.282, 23.072], [5.292, 0.599, 24.6], [0.044, 0.913, 22.773], [5.291, 3.406, 24.537], [1.757, 4.752, 20.616], [8.795, 2.032, 23.067], [5.342, 1.037, 19.312], [7.011, 10.352, 18.97], [1.792, 0.6, 24.595], [3.509, 3.677, 20.514], [1.873, 7.552, 20.813], [5.296, 8.66, 24.546], [5.296, 7.283, 23.076], [4.218, 9.14, 16.307], [3.546, 2.36, 19.019], [3.545, 9.948, 24.171], [1.758, 10.074, 20.492], [0.046, 9.95, 24.169], [7.01, 2.353, 19.062], [3.544, 0.914, 22.779], [8.795, 5.847, 24.597], [5.29, 5.846, 24.599], [7.048, 8.691, 22.594], [1.864, 1.1, 19.138], [0.044, 6.166, 22.777], [8.695, 1.119, 19.076], [5.192, 7.457, 20.926], [1.793, 5.846, 24.593], [3.544, 6.166, 22.777], [1.791, 3.407, 24.532], [7.044, 6.167, 22.784], [8.41, 6.212, 17.167], [3.538, 3.436, 22.582], [0.042, 4.696, 24.162], [8.202, 1.241, 17.003], [0.044, 8.687, 22.591], [5.305, 10.035, 20.781], [10.501, 3.634, 20.429], [3.54, 4.696, 24.163], [5.293, 2.032, 23.07], [8.764, 2.306, 20.887], [3.717, 5.234, 19.144], [7.046, 9.949, 24.175], [5.28, 2.34, 20.948], [1.793, 2.031, 23.064], [7.11, 8.999, 20.464], [1.798, 8.658, 24.541], [8.793, 3.408, 24.536], [0.039, 3.437, 22.579], [1.601, 6.188, 19.135], [3.526, 7.258, 16.462], [0.066, 8.904, 20.446], [8.936, 10.112, 20.502], [7.042, 3.44, 22.584], [7.044, 0.917, 22.786], [8.796, 8.659, 24.549], [8.712, 4.842, 20.632], [10.48, 7.549, 18.97], [7.042, 4.697, 24.168], [7.029, 3.697, 20.513], [3.573, 8.94, 20.396], [8.811, 7.592, 20.917], [8.799, 0.6, 24.596], [8.793, 6.31, 19.198], [1.806, 2.288, 20.922], [6.915, 7.505, 19.152], [4.433, 4.639, 13.207], [1.075, 2.781, 14.456], [3.553, 8.69, 22.59], [10.444, 5.029, 18.904], [8.796, 7.286, 23.077], [0.52, 0.239, 15.082], [0.074, 10.236, 18.433], [6.824, 0.378, 14.839], [2.136, 0.734, 17.112], [1.657, 8.516, 16.494], [1.635, 1.213, 10.33], [1.126, 7.237, 10.323], [6.87, 3.776, 12.553], [5.258, 6.248, 19.424], [3.797, 0.276, 16.589], [5.33, 1.172, 17.074], [8.056, 7.653, 12.282], [6.913, 5.425, 16.565], [6.856, 1.685, 15.872], [9.917, 2.802, 13.618], [8.572, 2.41, 14.653], [9.42, 7.335, 13.208], [7.131, 3.693, 16.717], [1.912, 1.189, 14.5], [8.435, 9.263, 11.346], [0.594, 9.62, 11.363], [4.648, 9.864, 12.334], [9.436, 8.899, 16.29], [0.377, 9.678, 16.624], [2.173, 6.154, 17.303], [9.7, 4.336, 12.996], [5.322, 4.94, 20.868], [0.049, 2.197, 18.994], [3.685, 10.343, 18.876], [3.544, 1.103, 15.022]]}, "run_times": ["melt and quench of 2 cells with the learned potential PET-MAD, 64 runs (174 atoms): 3,781 to 7,024 s each on 4 vCPUs (AMD EPYC, Intel Xeon).", "r²SCAN relaxation, 128 runs (174 atoms): 132 to 1,080 s each on 16 vCPUs (AMD EPYC, Intel Xeon).", "HSE06 single point, 3 runs (174 atoms): 662 to 1,084 s each on 16 vCPUs (AMD EPYC, Intel Xeon)."]}